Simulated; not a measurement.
{"formula": "Sr3LaCo2Ta2O12", "space_group": "Pm", "property": "Bader charges", "method": {"name": "r²SCAN+U (U = 2.3 eV on Co), with Bader's analysis of the density", "program": "our DFT code", "known_error": "In our tests on over 100 crystals, our DFT code's and VASP's mean charges of an element differed by 0.01 e in the median, and by about 0.3 e at most, in perchlorates, where our DFT code's match a calculation with all the electrons."}, "notes": ["Sites are numbered by element in the order of the structure's list, and are given only where an element's atoms differ by 0.05 e or more.", "A Bader charge is not an oxidation state: in a salt it's usually smaller, and in an alloy it also counts how the atoms share the space.", "Our own script averages the atoms' charges, and gives any maximum of the density on a bond between two like atoms of a non-metal or metalloid to those atoms.", "The values leave out spin–orbit coupling.", "The remaining notes are on the crystal's structure and ground state.", "In our tests on oxides, the gap in r²SCAN with a U missed measured ones by 0.5 eV on average, and was about as often too wide as too narrow.", "r²SCAN+U can choose the wrong magnetic order, or give one to a crystal that really has none.", "With a U, an order of the d orbitals can distort a crystal far more than it really does."], "caution": "The crystal's structure or ground state is in some doubt; see the notes after the results.", "values": {"mean_charges_e": {"Sr": 1.63, "La": 2.17, "Co": 1.59, "Ta": 2.95, "O": -1.34}, "charges_of_unlike_sites_e": {"Co1": 1.75, "Co2": 1.73, "Co3": 1.43, "Co4": 1.43, "O1": -1.24, "O2": -1.33, "O3": -1.25, "O4": -1.35, "O5": -1.37, "O6": -1.32, "O7": -1.34, "O8": -1.38, "O9": -1.34, "O10": -1.34, "O11": -1.36, "O12": -1.37, "O13": -1.36, "O14": -1.35, "O15": -1.35, "O16": -1.36}, "mean_basin_volumes_Å3": {"Sr": 15.9, "La": 17.7, "Co": 8.2, "Ta": 8.7, "O": 12.8}}, "structure": {"cell": {"a": 5.701, "b": 5.632, "c": 15.727, "beta": 90.03}, "sites": [["Sr", "1a", 0, 0, 0], ["Sr", "1a", 0.0059, 0, 0.2508], ["Sr", "1a", 0.0149, 0, 0.7525], ["Sr", "1b", 0.4965, 0.5, 0.7513], ["Sr", "1b", 0.4988, 0.5, 0.2498], ["Sr", "1b", 0.5139, 0.5, 0.501], ["La", "1a", 0.0093, 0, 0.5018], ["La", "1b", 0.5081, 0.5, 0.9999], ["Co", "1a", 0.5013, 0, 0.1308], ["Co", "1a", 0.5059, 0, 0.3748], ["Co", "1a", 0.5086, 0, 0.6222], ["Co", "1b", 0.0033, 0.5, 0.8767], ["Ta", "1a", 0.5043, 0, 0.8751], ["Ta", "1b", 0.006, 0.5, 0.124], ["Ta", "1b", 0.0066, 0.5, 0.6297], ["Ta", "1b", 0.0101, 0.5, 0.3744], ["O", "1a", 0.431, 0, 0.4905], ["O", "1a", 0.4422, 0, 0.0071], ["O", "1a", 0.5596, 0, 0.2496], ["O", "1a", 0.5755, 0, 0.7555], ["O", "1b", 0.0739, 0.5, 0.4979], ["O", "1b", 0.081, 0.5, 0.0051], ["O", "1b", 0.935, 0.5, 0.7474], ["O", "1b", 0.9359, 0.5, 0.2509], ["O", "2c", 0.2442, 0.2549, 0.1442], ["O", "2c", 0.2476, 0.2548, 0.357], ["O", "2c", 0.2489, 0.2541, 0.6378], ["O", "2c", 0.2625, 0.2453, 0.8636], ["O", "2c", 0.7392, 0.2506, 0.9004], ["O", "2c", 0.7526, 0.2601, 0.1085], ["O", "2c", 0.7697, 0.2492, 0.3927], ["O", "2c", 0.7734, 0.2509, 0.6009]], "relaxed_in": "r²SCAN+U (U = 2.3 eV on Co)", "starting_structure": "a calculated one from the Materials Project"}, "ground_state": {"method": "r²SCAN+U", "program": "our DFT code", "energy_above_hull_meV_per_atom": 0, "magnetic_order": "antiferromagnetic", "kind_of_order_is_decided_in_this_method": false}, "notes_on_the_results": {"notes": ["The remaining notes are on the crystal's structure and ground state.", "The crystal's relaxation began in space group Pmm2 with 40 atoms in the primitive cell, and didn't keep that symmetry."]}, "run_times": {"this_property": ["Our DFT code, r²SCAN+U single point with Bader charges (80 atoms, 40 k-points, spin-polarised): 5.0 min on 16 vCPUs (AMD EPYC)."]}}